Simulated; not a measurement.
{"material": "amorphous SiO₂/largely crystalline HfO₂ with an oxide layer of 75% Mg and 25% V", "family": "dipole layers between amorphous silica and largely crystalline hafnia", "design": {"dopant": "V", "codopant": "Mg", "share": 75}, "added_cations_1e14_per_cm2": {"Mg": 5.44, "V": 1.81}, "method": "Learned potentials made this structure. NEP89 quenched the two films, and PET-MAD relaxed them, and then, with every mass set to 25 u, melted the middle of the stack at 5000 K, held it at 3200 K for 4.5 ps, cooled it to 1400 K in 9 ps and then to 100 K, and relaxed it. r²SCAN at 500 eV (PAW, Γ point, dipole correction) then relaxed it for up to 12 steps, towards 0.12 eV/Å. Atoms tagged 0 stayed where the potentials put them, and those tagged 2 moved as one body. The undoped stacks' and crystalline oxides' values were calculated beforehand in the DFT code, with the same PAW files. A threshold shift is the vacuum step of a blank, which is the same stack with a layer of HfO₂, less this stack's.", "check_against_measurements": "This method missed its check: for six elements, differences between mean shifts were 0.32 V off, where 0.25 was allowed and predicting no change gives 0.44. That supports a large change's direction, and not its size. The other quantities are unchecked. No measured shift was compared for V.", "limits": "There is no silicon channel, gate metal or fixed charge, and the layer was put at the interface by hand. The potentials have no explicit long-range electrostatics. PET-MAD's energies favour large dipoles more than r²SCAN's do, so it probably exaggerates differences between layers. The slab's free faces can set its gap. The melt's height is fixed by an assumed volume for each oxide, which the added thickness mostly repeats.", "note": "This is one small glass. Its step scatters from glass to glass by 0.6 to 1.2 V, depending on the layer, so only the mean of many is a prediction. A state's shares are as the DFT code divides it among the atoms, and another division would give other shares.", "zero_of_the_shifts": "The blank only adds HfO₂ to HfO₂, which should shift nothing, yet its vacuum step lies 0.26 ± 0.05 V from that of the stack with no layer, for an unknown cause. So the zero of these shifts is unsure by about that much, and those from the blank were mostly more negative than the measured ones.", "threshold_shift_of_all_cells_V": {"mean": -0.298, "standard_error": 0.081, "cells": 127, "mean_from_the_stack_with_no_layer": -0.029}, "r2SCAN": {"vacuum_step_hafnia_less_silica_eV": -1.997, "slab_gap_eV": 2.013, "highest_filled_state_shares": {"Si": 0.01, "O": 0.95, "Hf": 0.03, "Mg": 0.01, "V": 0.0}, "lowest_empty_state_shares": {"Si": 0.0, "O": 0.26, "Hf": 0.02, "Mg": 0.01, "V": 0.71}, "threshold_shift_V": 0.304, "largest_force_left_eV_per_angstrom": 0.089, "dopants": {"Mg": {"effective_coordination_number": 4.16, "oxygen_bond_angstrom": 1.999, "share_of_its_oxygens_on_Si": 0.47, "share_of_its_oxygens_on_Hf": 0.47}, "V": {"effective_coordination_number": 4.0, "oxygen_bond_angstrom": 1.739, "share_of_its_oxygens_on_Si": 0.12, "share_of_its_oxygens_on_Hf": 0.5}}, "Si_O_Si_bridges": 41, "oxygens_on_one_Si": 14, "O_O_bonds": 0}, "structure_from_the_learned_potentials": {"cell_angstrom": [10.5, 10.5, 29.0], "elements": "Si O O O O O Si O O O O O Si Si O Si O O O Si O O O Si O Si Si Si O O Si Si O Si Si Si O O O Si Si O Si O O Si O O O O O Si O Si O O O O Si O Si O Si O O O O O O O O O O O O O O O Hf Hf O O O O O Hf Hf Hf Hf O O O O O O O Hf O Hf Hf O Hf O Hf Hf O O O O O Hf O O O O O O Hf O O O Hf O O Hf Hf O Hf O O Hf O Hf Hf O Hf O O O O O O Hf Hf Mg V O O O O O O Mg O O O V O O Mg Mg Mg Mg", "tags": "1101111100111111100001001000011101100010000010000010101010100010111001111112221212212121112122112122222122211121121221121211111222122122111222111111111111111111111", "positions_angstrom": [[9.808, 1.978, 11.893], [3.712, 5.779, 13.084], [5.498, 1.942, 8.015], [5.247, 8.395, 12.326], [8.189, 1.77, 11.752], [3.687, 7.619, 10.315], [2.517, 6.682, 9.697], [2.697, 4.967, 16.116], [8.62, 5.064, 6.915], [3.021, 6.167, 8.221], [1.482, 4.876, 13.378], [7.218, 4.216, 11.627], [5.224, 7.785, 10.827], [7.114, 2.793, 12.417], [7.327, 8.471, 15.851], [8.556, 6.756, 13.479], [5.938, 6.318, 10.994], [2.45, 4.68, 6.012], [6.457, 4.384, 8.244], [3.416, 8.642, 6.476], [3.221, 0.674, 7.655], [8.139, 5.762, 9.525], [1.993, 8.897, 7.272], [6.089, 3.212, 7.193], [0.581, 6.79, 18.576], [8.752, 9.887, 7.537], [2.376, 6.126, 6.706], [6.188, 8.374, 8.027], [5.011, 3.895, 6.189], [3.925, 1.601, 10.147], [2.728, 4.832, 12.233], [4.062, 1.94, 11.751], [9.232, 0.253, 6.238], [7.445, 5.674, 10.986], [4.315, 4.549, 16.038], [0.744, 7.982, 7.799], [3.233, 3.182, 8.008], [9.786, 8.64, 7.71], [1.151, 7.523, 9.338], [7.53, 5.58, 8.031], [8.826, 3.444, 6.816], [0.48, 1.343, 7.855], [0.002, 1.269, 6.296], [3.533, 9.895, 5.446], [2.26, 5.508, 10.816], [3.462, 3.5, 6.408], [7.404, 2.807, 6.345], [4.726, 8.61, 7.409], [8.807, 0.345, 8.856], [3.287, 2.171, 5.501], [9.047, 8.287, 13.855], [3.953, 1.818, 8.557], [0.06, 1.029, 12.893], [2.821, 0.724, 6.049], [10.33, 3.4, 15.063], [9.991, 2.781, 5.888], [5.614, 2.187, 12.175], [9.069, 2.975, 8.358], [8.689, 9.083, 15.219], [6.768, 6.92, 7.609], [9.789, 1.638, 8.915], [0.836, 6.633, 6.868], [10.449, 4.318, 13.708], [7.237, 9.408, 7.363], [8.258, 0.152, 15.292], [10.393, 1.874, 10.374], [10.003, 3.558, 12.372], [3.229, 7.18, 5.795], [1.272, 0.677, 5.534], [8.43, 6.6, 11.885], [7.565, 2.947, 13.97], [6.055, 8.554, 9.644], [3.636, 6.909, 17.92], [3.01, 9.385, 17.06], [1.001, 1.272, 19.496], [10.06, 5.404, 23.505], [2.003, 5.409, 23.544], [7.571, 3.661, 21.736], [8.225, 2.347, 15.738], [0.855, 0.154, 23.125], [4.891, 10.494, 15.245], [10.097, 3.653, 21.548], [2.004, 8.903, 23.544], [3.503, 8.942, 19.851], [4.804, 5.415, 23.486], [2.631, 0.22, 18.91], [3.435, 8.908, 22.01], [4.558, 3.636, 19.433], [4.212, 1.736, 16.05], [5.407, 8.404, 17.322], [4.806, 1.915, 23.488], [6.231, 8.98, 19.813], [10.097, 7.155, 21.548], [4.846, 7.16, 21.528], [3.717, 1.821, 19.919], [8.97, 2.007, 19.887], [8.688, 5.411, 22.032], [7.626, 0.188, 18.278], [8.687, 1.911, 22.032], [0.855, 7.156, 23.127], [7.573, 7.163, 21.737], [6.096, 0.163, 23.12], [4.805, 8.913, 23.484], [6.477, 10.218, 16.598], [0.856, 3.655, 23.127], [2.317, 0.155, 21.726], [4.845, 3.658, 21.532], [0.873, 9.759, 18.076], [5.185, 5.886, 15.903], [9.093, 9.008, 19.824], [6.097, 3.662, 23.119], [1.0, 3.884, 18.112], [4.595, 3.398, 14.966], [7.245, 5.413, 23.549], [5.809, 5.411, 19.298], [2.319, 3.658, 21.73], [10.06, 8.912, 23.504], [2.033, 5.634, 18.068], [6.357, 2.692, 19.352], [2.007, 1.905, 23.544], [1.334, 9.84, 15.083], [6.097, 7.163, 23.116], [2.657, 1.565, 17.43], [3.134, 5.164, 19.754], [5.016, 7.547, 19.431], [9.317, 7.108, 19.252], [2.343, 1.973, 15.089], [3.436, 1.908, 22.012], [7.248, 1.914, 23.554], [7.569, 0.165, 21.738], [9.692, 0.355, 19.006], [7.245, 8.914, 23.55], [3.435, 5.41, 22.012], [7.503, 4.406, 18.792], [2.316, 7.158, 21.725], [8.687, 8.914, 22.031], [7.932, 6.458, 17.975], [8.926, 5.22, 19.955], [7.96, 3.911, 16.958], [4.844, 0.161, 21.531], [10.065, 1.905, 23.501], [10.095, 0.152, 21.545], [6.094, 0.499, 19.605], [1.041, 2.536, 16.564], [2.443, 6.279, 14.596], [1.066, 8.954, 16.436], [9.815, 8.695, 16.348], [4.941, 0.416, 18.025], [3.926, 7.934, 14.79], [1.723, 7.351, 16.16], [3.183, 3.305, 11.99], [9.693, 5.721, 14.027], [1.738, 0.832, 13.663], [4.424, 3.653, 17.428], [3.468, 0.701, 12.635], [6.418, 1.742, 16.289], [3.914, 8.048, 16.555], [7.164, 6.409, 14.191], [9.891, 1.547, 17.065], [0.228, 3.071, 19.787], [7.048, 6.504, 16.205], [4.443, 9.693, 13.52], [5.302, 6.734, 13.66]]}, "structure_after_r2SCAN": {"cell_angstrom": [10.5, 10.5, 29.0], "elements": "Si O O O O O Si O O O O O Si Si O Si O O O Si O O O Si O Si Si Si O O Si Si O Si Si Si O O O Si Si O Si O O Si O O O O O Si O Si O O O O Si O Si O Si O O O O O O O O O O O O O O O Hf Hf O O O O O Hf Hf Hf Hf O O O O O O O Hf O Hf Hf O Hf O Hf Hf O O O O O Hf O O O O O O Hf O O O Hf O O Hf Hf O Hf O O Hf O Hf Hf O Hf O O O O O O Hf Hf Mg V O O O O O O Mg O O O V O O Mg Mg Mg Mg", "tags": "1101111100111111100001001000011101100010000010000010101010100010111001111112221212212121112122112122222122211121121221121211111222122122111222111111111111111111111", "positions_angstrom": [[9.754, 2.128, 11.836], [3.695, 5.917, 12.974], [5.498, 1.942, 8.015], [5.253, 8.483, 12.254], [8.148, 1.894, 11.653], [3.659, 7.708, 10.274], [2.516, 6.734, 9.663], [2.659, 5.24, 15.869], [8.62, 5.064, 6.915], [3.021, 6.167, 8.221], [1.467, 4.998, 13.249], [7.167, 4.332, 11.519], [5.2, 7.858, 10.77], [7.076, 2.924, 12.303], [7.241, 8.73, 15.585], [8.549, 6.976, 13.32], [5.892, 6.382, 10.892], [2.45, 4.68, 6.012], [6.457, 4.384, 8.244], [3.416, 8.642, 6.476], [3.221, 0.674, 7.655], [8.175, 5.797, 9.486], [1.993, 8.897, 7.272], [6.089, 3.212, 7.193], [0.512, 7.09, 18.316], [8.752, 9.887, 7.537], [2.376, 6.126, 6.706], [6.188, 8.374, 8.027], [5.011, 3.895, 6.189], [3.91, 1.614, 10.136], [2.736, 4.918, 12.159], [4.045, 2.029, 11.706], [9.232, 0.253, 6.238], [7.412, 5.786, 10.904], [4.26, 4.8, 15.767], [0.744, 7.982, 7.799], [3.233, 3.182, 8.008], [9.786, 8.64, 7.71], [1.138, 7.551, 9.339], [7.53, 5.58, 8.031], [8.826, 3.444, 6.816], [0.48, 1.343, 7.855], [0.002, 1.269, 6.296], [3.533, 9.895, 5.446], [2.26, 5.548, 10.742], [3.462, 3.5, 6.408], [7.404, 2.807, 6.345], [4.726, 8.61, 7.409], [8.807, 0.345, 8.856], [3.287, 2.171, 5.501], [9.012, 8.525, 13.654], [3.953, 1.818, 8.557], [-0.041, 1.24, 12.918], [2.821, 0.724, 6.049], [10.252, 3.66, 14.907], [9.991, 2.781, 5.888], [5.593, 2.274, 12.117], [9.069, 2.975, 8.358], [8.627, 9.336, 15.002], [6.768, 6.92, 7.609], [9.789, 1.638, 8.915], [0.836, 6.633, 6.868], [10.411, 4.53, 13.535], [7.237, 9.408, 7.363], [8.211, 0.405, 15.087], [10.403, 1.902, 10.364], [9.944, 3.735, 12.225], [3.229, 7.18, 5.795], [1.272, 0.677, 5.534], [8.371, 6.782, 11.743], [7.542, 3.164, 13.828], [6.062, 8.629, 9.626], [3.596, 7.189, 17.672], [2.944, 9.655, 16.847], [0.945, 1.601, 19.235], [9.991, 5.732, 23.229], [1.934, 5.737, 23.268], [7.502, 3.989, 21.46], [8.191, 2.576, 15.58], [0.786, 0.482, 22.849], [4.818, 10.692, 15.075], [10.028, 3.981, 21.271], [1.935, 9.231, 23.268], [3.458, 9.245, 19.592], [4.735, 5.743, 23.21], [2.58, 0.521, 18.688], [3.366, 9.236, 21.733], [4.487, 3.948, 19.16], [4.169, 1.992, 15.806], [5.368, 8.664, 17.105], [4.737, 2.243, 23.211], [6.196, 9.271, 19.588], [10.028, 7.483, 21.272], [4.777, 7.488, 21.251], [3.615, 2.163, 19.655], [8.906, 2.355, 19.607], [8.619, 5.739, 21.756], [7.576, 0.49, 18.042], [8.618, 2.239, 21.756], [0.786, 7.484, 22.85], [7.504, 7.491, 21.46], [6.027, 0.491, 22.843], [4.736, 9.241, 23.207], [6.423, 10.47, 16.378], [0.787, 3.983, 22.85], [2.248, 0.483, 21.45], [4.776, 3.986, 21.255], [0.813, 10.04, 17.872], [5.149, 6.126, 15.644], [9.04, 9.323, 19.567], [6.028, 3.99, 22.843], [0.954, 4.186, 17.847], [4.552, 3.641, 14.708], [7.176, 5.741, 23.273], [5.748, 5.698, 19.048], [2.25, 3.986, 21.453], [9.991, 9.24, 23.228], [1.963, 5.941, 17.786], [6.278, 2.986, 19.123], [1.937, 2.233, 23.268], [1.252, 10.087, 14.927], [6.028, 7.491, 22.84], [2.622, 1.817, 17.182], [3.062, 5.475, 19.479], [4.985, 7.848, 19.17], [9.254, 7.426, 18.987], [2.291, 2.266, 14.862], [3.367, 2.236, 21.736], [7.178, 2.242, 23.278], [7.5, 0.493, 21.461], [9.64, 0.667, 18.761], [7.175, 9.242, 23.274], [3.366, 5.738, 21.736], [7.461, 4.672, 18.595], [2.247, 7.486, 21.448], [8.618, 9.242, 21.754], [7.859, 6.744, 17.754], [8.887, 5.544, 19.705], [7.928, 4.146, 16.793], [4.775, 0.489, 21.254], [9.995, 2.233, 23.224], [10.026, 0.48, 21.269], [6.057, 0.796, 19.366], [1.003, 2.794, 16.351], [2.366, 6.549, 14.372], [0.975, 9.195, 16.267], [9.722, 8.931, 16.169], [4.89, 0.687, 17.813], [3.817, 8.159, 14.579], [1.667, 7.599, 15.966], [3.176, 3.388, 11.93], [9.744, 5.986, 13.819], [1.694, 1.023, 13.531], [4.369, 3.91, 17.158], [3.424, 0.805, 12.577], [6.354, 1.992, 16.057], [3.851, 8.34, 16.338], [7.187, 6.581, 14.055], [9.856, 1.788, 16.845], [0.184, 3.394, 19.521], [6.98, 6.784, 16.019], [4.408, 9.801, 13.389], [5.291, 6.852, 13.573]]}, "run_times": ["melt and quench of 2 cells with the learned potential PET-MAD, 64 runs (163 atoms): 3,228 to 6,364 s each on 4 vCPUs (AMD EPYC, Intel Xeon).", "r²SCAN relaxation, 128 runs (163 atoms): 107 to 753 s each on 16 vCPUs (AMD EPYC, Intel Xeon).", "HSE06 single point, 4 runs (163 atoms): 547 to 902 s each on 16 vCPUs (AMD EPYC, Intel Xeon)."]}